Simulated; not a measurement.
{"formula": "CuGeSe3", "space_group": "P2_1/m", "property": "optical response and colour of a metal", "method": {"name": "r²SCAN+rVV10", "program": "dft", "known_error": "In our tests on 21 metals, its reflectance near 633 nm missed the measured one by 4 percentage points in the median, but by 19 to 28 in copper, TiN and AuAl₂, and in an earlier test by 38 in VN."}, "notes": ["The spectrum is that of independent particles, without local fields or spin–orbit coupling. The free electrons' damping isn't calculated, but taken as 0.1 eV. The transitions between bands are smeared by 0.1 eV, and their lifetimes, which would smooth peaks and dips, are left out.", "A reflectance is a flat surface's at normal incidence, and the colour is that of its mirror reflection in daylight. They and ε are means over polarisations. The film is free-standing and has that mean ε, and the sunlight is AM1.5G. The sphere is far smaller than the wavelength, and a value for a range is a mean over photon energy.", "r²SCAN+rVV10 puts the filled d bands of Cu too high, so any transitions from them begin too low, in a true metal by some tenths of an eV. Local fields would change ε most for light polarised perpendicular to its layers.", "The lowest plasmon is taken as the first energy at which ε₁ rises through zero with an ε₂ under 2, or under 5 if that zero is sharp. The strongest peak of energy loss can lie far higher."], "caution": "The crystal's structure or ground state is in some doubt; see the notes after the results.", "structure": {"cell": {"a": 6.849, "b": 3.598, "c": 9.741, "beta": 99.57}, "sites": [["Cu", "2e", 0.1746, 0.25, 0.1748], ["Ge", "2e", 0.2994, 0.25, 0.6901], ["Se", "2e", 0.0628, 0.25, 0.8457], ["Se", "2e", 0.6014, 0.25, 0.8491], ["Se", "2e", 0.7436, 0.25, 0.4693]], "relaxed_in": "r²SCAN+rVV10", "starting_structure": "a calculated one from the Alexandria database"}, "values": {"unscreened_plasma_energy_of_free_electrons_eV": 2.95, "least_unscreened_plasma_energy_over_polarisations_eV": 0.34, "polarisation_of_plasmon_and_onset": "in the direction in which the crystal conducts best", "lowest_plasmon_eV": 1.12, "interband_onset_eV": 1.08, "width_of_clear_window_above_plasmon_eV": 0.0, "reflectance_percent": {"450 nm": 26, "550 nm": 30, "633 nm": 31, "650 nm": 31}, "permittivity_at_633_nm": {"ε1": 6.1, "ε2": 7.6}, "interband_ε2": {"0.5 eV": 0.0, "0.75 eV": 0.0, "1 eV": 0.94, "1.25 eV": 4.2, "1.5 eV": 7.2, "2 eV": 7.5, "3 eV": 5.5, "5 eV": 7.6}, "colour_CIELAB": {"L*": 61, "a*": 2, "b*": 5, "C*": 5}, "sunlight_absorbed_by_an_opaque_piece_percent": 66, "daylight_through_a_10_nm_film_percent": 56, "width_of_hyperbolic_range_eV": 0.74, "absorption_of_a_small_sphere_in_water_um2_per_um3": {"400 to 700 nm": 13, "700 to 1350 nm": 6.9}, "mean_interband_ε2_from_800_to_2500_nm": 2.5}, "ground_state": {"method": "r²SCAN+rVV10", "program": "dft", "energy_above_hull_meV_per_atom": 87, "magnetic_order": "none"}, "notes_on_the_results": {"notes": ["The free electrons' plasma energy is 2.95 eV (4.1 along a, 3.1 along b and 0.3 perpendicular to the ab plane). The plasmon is given for light polarised in the direction in which the crystal conducts best. With the transitions between bands, the lowest plasmon lies at 1.12 eV, where that polarisation's ε₁ rises through zero and ε₂, with the free electrons' part, is 2.4. With such a loss a zero counts only if its width is under a fifth of its energy, and this one's width is 0.16 eV, which depends on the assumed damping.", "Up to 8 eV, the mean ε₂ of the transitions between bands has local peaks of 7.5 at 2.0 eV, 8.0 at 6.0 eV and 7.5 at 7.1 eV. For light polarised in the direction in which the crystal conducts best, the ε₂ of the transitions between bands first reaches 1 at 1.08 eV. It is over 1 at the plasmon, so no clear window, in which it would stay under 1, opens there.", "At 633 nm, by axis, ε is 2.9 + 4.9i along b, 6.5 + 15i nearly perpendicular to the bc plane and 8.9 + 2.6i at 4° from c. Depending on the polarisation, the reflectance runs from 24 to 44%, a contrast of 21 points by the unrounded values.", "Between 0.5 and 5 eV, a small sphere of it in water absorbs with its most prominent peak at 1.01 eV, where its cross-section for each volume is 17 μm² per μm³ and ε is −3.4 + 2.2i for the polarisation that absorbs most. By 5 eV that cross-section has risen further, to 37. The sphere's plasmon needs ε₁ near −3.5 and a small ε₂.", "From 0.3 eV, the lowest energy that is looked at, to 1.04 eV the crystal is hyperbolic: ε₁ is negative for one polarisation and positive for another, and in both larger in size than ε₂. The loss matters least at 0.68 eV, where ε is −25 + 5.2i along a and 8.5 + 0.04i perpendicular to the ab plane. Its upper end is set by the negative ε₁, and just beyond it ε is −2.0 + 2.3i along a.", "The remaining notes are on the crystal's structure and ground state.", "The crystal's relaxation moved far from the starting structure."]}, "run_times": {"this_property": ["r²SCAN+rVV10 single point with independent-particle optics (10 atoms, 252 k-points, 149 bands, k·p interpolation between the k-points): 39 s on 16 vCPUs (AMD EPYC)."]}}